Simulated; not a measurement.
{"formula": "Ba3Sr2Ca7", "space_group": "P2/m", "property": "a calculation that gave no result", "of": {"calculation": "a calculation of field gradients", "settings": {"element": "Ba", "spin_orbit": false}}, "method": {"name": "a calculation of field gradients, for the crystal as relaxed in r²SCAN", "program": "dft"}, "caution": "The crystal's structure or ground state is in some doubt; see the notes after the results.", "structure": {"cell": {"a": 6.767, "b": 4.15, "c": 22.017, "beta": 92.97}, "sites": [["Ba", "1a", 0, 0, 0], ["Ba", "2n", 0.2729, 0.5, 0.6336], ["Sr", "2m", 0.2134, 0, 0.2885], ["Ca", "1e", 0.5, 0.5, 0], ["Ca", "2m", 0.2442, 0, 0.4618], ["Ca", "2m", 0.3049, 0, 0.8286], ["Ca", "2n", 0.1923, 0.5, 0.1414]], "relaxed_in": "r²SCAN", "starting_structure": "a calculated one from the Alexandria database"}, "ground_state": {"method": "r²SCAN", "program": "dft", "energy_above_hull_meV_per_atom": 85, "magnetic_order": "ferrimagnetic"}, "notes_on_the_results": {"notes": ["The electrons settled in another state when they were calculated again.", "The remaining notes are on the crystal's structure and ground state.", "DFT often gives a metal weak moments that the real one lacks, so this one's may not be real.", "Relaxing the crystal in its magnetic order failed or led to another order, so its structure is not its own minimum."]}, "run_times": {"this_calculation": ["r²SCAN single point with electric field gradients, with its SCF unconverged, 2 runs (24 atoms, 160 k-points, spin-polarised): 23 to 25 min each on 16 vCPUs (Intel Xeon).", "r²SCAN single point with electric field gradients, 2 runs (24 atoms, 160 k-points, spin-polarised): 49 to 96 min each on 32 vCPUs (Intel Xeon).", "Together these used 90 vCPU-hours."]}}